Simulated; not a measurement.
{"material": "amorphous Al₇₀Mg₂₄Hf₆ oxide", "nominal_atomic_percent": {"Al": 29.05, "Hf": 2.49, "Mg": 9.96, "O": 58.51}, "how_its_cells_were_made": "The learned potential PET-MAD-S 1.6 cooled 6 melts of about 100 atoms (starting temperature 3100 to 3600 K) at 68 to 78 K/ps, with its pressure corrected to DFT's, to 45% of their starting temperature, and then to 300 K in a few ps. VASP, in r²SCAN+rVV10 without spin, then relaxed each glass's atoms and volume at 0 K. Springs kept the hot anions from pairing. So fast a quench leaves more disorder than a real glass has, and the composition may really crystallise or unmix.", "cell": "Number 2 of 6. One cell's values scatter about the glass's.", "atoms_in_the_cell": {"Al": 28, "Hf": 3, "Mg": 10, "O": 58}, "structure": {"method": "A learned potential's quench, last relaxed in r²SCAN+rVV10 by our DFT code.", "cubic_cell_side_angstrom": 10.141, "positions_angstrom": {"Al": [[4.8, 6.54, 6.43], [0.5, 7.23, 0.9], [0.65, 3.96, 8.5], [5.16, 3.97, 5.54], [4.03, 0.21, 0.35], [7.08, 3.76, 7.95], [3.57, 1.16, 5.84], [8.21, 9.76, 3.85], [3.22, 4.76, 0.87], [9.37, 2.68, 6.08], [6.94, 8.11, 7.91], [8.18, 5.86, 9.94], [0.72, 5.06, 2.5], [4.08, 9.19, 7.18], [1.58, 2.31, 0.82], [9.0, 3.18, 0.54], [1.96, 9.75, 2.33], [9.19, 7.42, 5.85], [7.71, 4.75, 5.2], [5.29, 5.88, 9.34], [4.2, 7.19, 2.08], [10.05, 7.98, 8.32], [3.2, 5.53, 3.87], [3.87, 2.24, 2.84], [2.89, 8.57, 4.79], [3.04, 7.84, 9.83], [6.51, 1.61, 0.72], [0.02, 2.29, 3.43]], "Hf": [[6.98, 8.61, 0.91], [8.69, 0.96, 8.51], [3.99, 2.78, 8.69]], "Mg": [[0.6, 9.98, 5.56], [6.62, 0.33, 6.27], [6.09, 4.29, 2.02], [9.61, 0.27, 1.39], [5.19, 9.82, 3.16], [7.27, 2.25, 3.49], [2.01, 3.66, 5.7], [2.11, 6.46, 7.3], [1.58, 0.94, 8.11], [8.09, 6.75, 2.9]], "O": [[4.7, 4.24, 10.03], [9.14, 7.39, 9.93], [5.12, 1.55, 9.72], [7.6, 2.92, 1.52], [7.27, 9.78, 8.06], [0.61, 7.6, 6.65], [4.14, 6.07, 8.01], [8.3, 4.04, 6.73], [1.19, 4.8, 7.1], [1.12, 1.25, 2.27], [5.51, 2.3, 2.26], [5.47, 3.32, 7.25], [6.9, 5.23, 8.87], [1.46, 7.33, 9.22], [2.07, 3.72, 9.61], [0.71, 1.99, 5.11], [2.61, 1.23, 9.83], [8.92, 1.05, 3.14], [6.17, 5.52, 6.0], [10.06, 1.83, 0.06], [2.84, 2.41, 7.07], [1.51, 9.24, 3.97], [1.84, 5.84, 1.32], [8.49, 6.26, 4.74], [4.06, 9.87, 4.72], [7.92, 0.31, 0.36], [7.26, 5.84, 1.33], [0.73, 8.94, 1.29], [4.29, 5.28, 2.47], [9.0, 9.04, 5.2], [8.91, 3.38, 4.4], [2.85, 3.23, 1.79], [5.63, 8.15, 6.77], [6.31, 7.52, 9.46], [9.81, 6.38, 2.22], [6.4, 3.87, 4.24], [4.83, 0.67, 6.98], [5.67, 10.05, 1.17], [8.24, 8.68, 2.47], [3.33, 7.69, 6.27], [3.52, 0.62, 2.24], [4.07, 6.55, 0.36], [3.77, 5.12, 5.48], [6.69, 0.36, 4.26], [8.45, 7.38, 7.47], [7.64, 2.62, 9.18], [3.31, 7.26, 3.65], [9.48, 4.6, 9.65], [0.1, 3.5, 1.97], [3.23, 8.64, 1.28], [1.64, 4.76, 3.96], [8.27, 1.38, 6.51], [2.37, 10.06, 6.56], [3.83, 9.12, 8.96], [5.75, 7.91, 2.44], [0.1, 2.41, 7.73], [0.07, 9.75, 8.32], [3.9, 2.56, 4.65]]}}, "density": {"method": "The volume that VASP's r²SCAN+rVV10 gave after the learned potential's quench.", "known_error": "It was 4% from the measured density (root mean square) in 45 oxide glasses and dense films.", "g_per_cm3": 3.92}, "thermal_conductivity": {"method": "Calculated by the harmonic theory of Allen and Feldman, in r²SCAN+rVV10 without spin, by our plane-wave PAW DFT code. That relaxed the cell's atoms again at its volume, to 0.003 eV/Å, and found its force constants by perturbation theory, at 500 eV and Γ. They were interpolated to 4×4×4 wavevectors, with the long-ranged forces of the Born charges. A mode's diffusivity sums its couplings to the others by the heat flux, and we gave that sum's delta function a Gaussian's standard deviation of 1.4 meV, which is four spacings of the lower half of the modes. The modes have Bose–Einstein statistics, and the structure is frozen at every temperature. Anharmonicity, the long free paths of sound waves, any electrons' heat and a film's interfaces are left out.", "known_error": "It usually reads low, and it failed its check on films. For about 55 bulk oxide glasses at room temperature, it gave a median 0.8 of the measured value, and 0.65 to 1.1 for eight in ten. About a quarter of those were measured as diffusivities, which we multiplied by our own heat capacities. For 19 oxide and nitride films the median was 0.8 too, but that range was 0.5 to 1.6, and it predicted the changes between one laboratory's films no better than assuming none. In–Zn and In–Ga–Zn oxides read 0.45 to 0.75, and no oxide of Hf or Zr could be checked. Other temperatures are nearly unchecked, and the cold values can be much lower still, as Si₃N₄'s was at 100 K.", "at_300_k_w_per_m_k": 1.46, "along_x_y_and_z_at_300_k_w_per_m_k": [1.46, 1.48, 1.45], "by_temperature_w_per_m_k": {"100 K": 0.534, "150 K": 0.871, "200 K": 1.13, "250 K": 1.32, "300 K": 1.46, "400 K": 1.64, "500 K": 1.74, "600 K": 1.8}}, "dielectric_response": {"method": "Perturbation theory in r²SCAN+rVV10 by our DFT code, on a shifted 2×2×2 mesh, with the ions' part from the harmonic modes at Γ. One soft mode can dominate that part in a cell.", "known_error": "These weren't themselves checked against measurements. In 356 oxide cells both constants were a median 2% above those of a method in VASP, whose static constant erred by about 25% against measured oxides. That one was 1.6 to 1.8 times too high for five of nine films with much La or Zr, and only 0.4 to 0.6 of the four highest measured constants, those of Nb₂O₅, SrTa₂O₆, LaLuO₃ and a bismuth borate.", "electronic_dielectric_constant": 3.03, "static_dielectric_constant": 11.4, "mean_born_charges_e": {"Al": 2.78, "Hf": 4.41, "Mg": 2.06, "O": -1.92}}, "run_times": ["r²SCAN+rVV10 relaxation, perturbation theory with a field and Allen–Feldman sums in our DFT code (99 atoms): 374 s on 16 vCPUs (AMD EPYC)."]}